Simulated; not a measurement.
{"formula": "LaHf2Fe9", "space_group": "R-3m", "property": "magnetocrystalline anisotropy and orbital moments", "method": {"name": "r²SCAN with spin–orbit coupling, in the projected form, by second variation, summed by tetrahedra, without the spins' canting", "program": "dft", "known_error": "On 20 ferromagnetic metals in our tests, given their measured structures and orders, it had the measured easy direction for 16 and the anisotropy constant within a factor of two for 10, but another order can reverse its sign. r²SCAN has no unique form for spins that can tilt. On 60 random magnets with small cells, in the DFT code but with smearing, older PAW data and coarser k-meshes, the spin–orbit part in its multicollinear form, which we trust less, differed from the projected form's by a median of 21%, and had the other sign for 6."}, "notes": ["The anisotropy field is 2K/M, the magnetic hardness is √(K/μ₀M²), and the bound on the energy product is for a coercivity as large as that field.", "With so heavy an element, second variation can be a third off a self-consistent result.", "The anisotropy is for 0 K, and includes the dipolar energy. We haven't tested the orbital moments against measurements.", "An element's sites are numbered as they come in the structure.", "The remaining notes are on the crystal's structure and ground state.", "r²SCAN puts the magnetic metals Cr, Fe and Co too low in energy beside many of their compounds, so one that has been made can seem unstable, most of all where that element is among its competing phases.", "r²SCAN can give a metal moments that are too large, or that the real one lacks, and can choose the wrong order."], "structure": {"cell": {"a": 5.048, "c": 24.253}, "sites": [["La", "3a", 0, 0, 0], ["Hf", "6c", 0, 0, 0.1435], ["Fe", "3b", 0, 0, 0.5], ["Fe", "6c", 0, 0, 0.333], ["Fe", "18h", 0.1656, 0.8344, 0.2471]], "relaxed_in": "r²SCAN", "starting_structure": "a guess, made by putting other elements into a known structure and scaling its cell"}, "values": {"anisotropy_constant_MJ_per_m3": 1.9, "anisotropy_energy_meV_per_magnetic_atom": 0.24, "easy_axis": "c", "direction_is_clear_of_the_k_point_error": true, "anisotropy_field_T": 3.9, "magnetic_hardness_parameter": 1.27, "bound_on_the_energy_product_kJ_per_m3": 296, "spin_magnetisation_T": 1.22, "orbital_moments_μB": {"spins along c": {"La": -0.004, "Hf": -0.061, "Fe1": 0.051, "Fe2": 0.003, "Fe3": 0.049}, "spins along a": {"La": -0.014, "Hf": -0.053, "Fe1": 0.039, "Fe2": 0.039, "Fe3": 0.047}}}, "ground_state": {"method": "r²SCAN", "program": "dft", "energy_above_hull_meV_per_atom": 66, "magnetic_order": "ferrimagnetic"}, "notes_on_the_results": {"notes": ["Spin–orbit coupling is added to the collinear state by second variation. In r²SCAN the spin moments within atomic spheres are La −0.30, Hf −0.65, Fe1 2.32, Fe2 2.72, Fe3 2.56 μB. The magnetic atoms are taken to be those of Fe1, Fe2 and Fe3.", "The easy axis is c. Spins at right angles to it, along a, cost 0.235 meV per magnetic atom more, so K = 1.90 MJ/m³, to within about 0.31 from the k-points and how they are summed.", "In meV per magnetic atom, the energy along a less that along c is made of +0.143 from spin–orbit coupling in second variation with smearing, +0.077 from removing the smearing and +0.015 from the dipolar fields between the atoms (without a sample's shape). Half the change in each element's spin–orbit energy is La +0.176, Hf +0.133, Fe −0.174. That splits what two elements cause together equally between them, and would add up to the first part if second order were exact. The shares leave out what removing the smearing adds, so they are at best a rough guide to which element causes the anisotropy.", "Orbital moments are means over a site's atoms, projected on orthogonalised (Löwdin) atomic orbitals, in second variation, and positive where parallel to the atom's spin.", "The dipolar part is summed over the spin density of the run without spin–orbit coupling. It leaves out each atom's field on itself, taking an atom to be all the points that lie nearest to it. With touching spheres as the atoms, it would be +0.016 meV per magnetic atom, in place of +0.015.", "In its projected form, r²SCAN sees the spin density only along the direction that is being tested, so a tilt of the spins away from that direction has no exchange field. Symmetry lets the spins cant when they lie along some of these directions. The projected form leaves out the energy of that canting, which can exceed the whole anisotropy, and reverse its sign.", "The finest k-mesh has 6,912 points. The directions' energies are summed on it by tetrahedra, which have no smearing but converge more slowly with the k-mesh. The density, the spin and orbital moments and the elements' shares have a Gaussian smearing of 0.1 eV. The PAW data and the cutoff, of 561 eV, are the defaults of the DFT code."]}, "run_times": {"this_property": ["r²SCAN single point (12 atoms, 256 k-points, spin-polarised): 41 s on 4 vCPUs (Intel Xeon).", "NumPy and SciPy, dipolar sum over the spin density: 8 s on 4 vCPUs (Intel Xeon).", "r²SCAN single point with force-theorem magnetic anisotropy, continued from the converged state, 2 runs (12 atoms, 256 k-points, spin-polarised): 6.3 min (2,048-point k-mesh for the non-self-consistent bands) and 19 min (6,912-point k-mesh for the non-self-consistent bands) on 4 vCPUs (Intel Xeon).", "Together these used 1.7 vCPU-hours."]}}